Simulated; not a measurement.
{"formula": "KCaVO4", "space_group": "Cmcm", "property": "relaxed structure and formation energy", "method": {"name": "r²SCAN", "program": "dft", "known_error": "On oxides and halides in our tests, it missed measured formation enthalpies by 0.07 eV per atom and volumes by 1% on average. Its competing phases and elements may have used any of our builds. Put on one zero, their energies agreed within 0.13 meV per atom in nine of ten, but about one magnetic run in fifty ended in another state."}, "notes": ["A learned potential took the relaxation's first steps, and DFT finished it. No distortion of lower symmetry was looked for, except any that an order of spins or orbitals brings, so the crystal may be unstable against one.", "The hull is built from a list of measured and predicted phases of these elements, in the same method. Most of those were relaxed by a learned potential and then loosely by DFT, which in a few left the potential's cell as it was.", "In our tests the cohesive energies of 22 transition metals missed by 0.4 eV per atom on average, and a compound carries its elements' errors in proportion.", "A label such as O1 counts that element's sites, in the structure's order.", "The formation energy is relative to bcc K, fcc Ca, bcc V and O₂ molecules.", "Our list of phases has no other structure of this formula, so none was compared.", "In a chromate or an alkali metal's vanadate, the gap in r²SCAN can be too wide, as four were by 15 to 23% in our tests."], "structure": {"cell": {"a": 5.821, "b": 9.639, "c": 7.544}, "sites": [["K", "4c", 0, 0.3162, 0.25], ["Ca", "4a", 0, 0, 0], ["V", "4c", 0, 0.6605, 0.25], ["O", "8f", 0, 0.2328, 0.5731], ["O", "8g", 0.2442, 0.5554, 0.25]], "relaxed_in": "r²SCAN", "before_relaxation": {"source": "a calculated one from the Open Quantum Materials Database", "space_group": "Cmcm", "cell": {"a": 5.801, "b": 9.605, "c": 7.476}, "sites": [["K", "4c", 0, 0.316, 0.25], ["Ca", "4a", 0, 0, 0], ["V", "4c", 0, 0.6583, 0.25], ["O", "8f", 0, 0.2329, 0.57], ["O", "8g", 0.2469, 0.551, 0.25]]}}, "values": {"formation_energy_eV_per_atom": -2.846, "energy_above_hull_meV_per_atom": 0, "cohesive_energy_eV_per_atom": 5.56, "band_gap_eV": 4.08, "gap_is_direct": true, "least_direct_gap_eV": 4.08, "density_g_per_cm3": 3.05, "volume_Å3_per_atom": 15.12, "magnetic_order": "none", "dimensions_of_bonding": 3, "is_polar": false, "nearest_neighbours_Å": {"V–O": 1.68, "Ca–O": 2.31, "K–O": 2.57}, "neighbours": {"K": "10 O at 2.57 to 3.24 Å", "Ca": "6 O (2 at 2.31 and 4 at 2.46 Å) [CaO₆ octahedron, angles 74 to 106°]", "V": "4 O (2 at 1.68 and 2 at 1.75 Å) [VO₄ tetrahedron, angles 105 to 111°]", "O1": "1 V at 1.68 Å, 1 Ca at 2.31 Å and 3 K (1 at 2.57 and 2 at 3.24 Å)", "O2": "1 V at 1.75 Å, 2 Ca at 2.46 Å and 2 K at 2.71 and 2.92 Å"}, "shortest_distances_of_other_pairs_Å": {"K–V": 3.27, "K–Ca": 3.58, "Ca–Ca": 3.77, "Ca–V": 3.78}, "lowest_mixture_of_other_formulas": [{"formula": "KCa10V7O28", "space_group": "R3c", "share_of_atoms": 0.657, "formation_energy_eV_per_atom": -3.077}, {"formula": "K3VO4", "space_group": "Pnma", "share_of_atoms": 0.343, "formation_energy_eV_per_atom": -2.372, "structure_is_by_analogy": true}], "energy_above_that_mixture_meV_per_atom": -11}, "notes_on_the_results": {"notes": ["Through its 6 O, Ca shares edges with 2 Ca, and corners with 6 V. Through its 4 O, V shares corners with 6 Ca. That count leaves out K.", "The relaxed crystal is itself among the listed phases, one from OQMD.", "No moments survive from a start with parallel spins.", "The band gap is direct, at Γ."]}, "run_times": {"relaxation_and_ground_state": ["The learned potential PET-OMat, first guess at the structure, which DFT may not use (14 atoms): 16 s on 4 vCPUs (Intel Xeon).", "r²SCAN single point, 2 runs (14 atoms): 12 s (48 k-points, spin-polarised) and 17 s (180 k-points) on 4 vCPUs (AMD EPYC).", "r²SCAN relaxation (14 atoms, 48 k-points, 6 steps): 15 s on 4 vCPUs (AMD EPYC).", "r²SCAN single point with band energies, 2 runs (14 atoms, 48 k-points): 8 s (bands at 4 k-points) and 10 s (bands at 63 k-points) on 4 vCPUs (AMD EPYC).", "Together these used 5.2 vCPU-minutes."]}}